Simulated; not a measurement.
{"formula": "Ca2SeS", "space_group": "P4/nmm", "property": "refractive index and optical absorption", "method": {"name": "r²SCAN by independent particles, moved to HSE06's gap, without excitons, local fields, phonons or spin–orbit coupling", "program": "dft", "known_error": "In our tests on 54 crystals with direct gaps over 1.2 eV, it missed the refractive index measured below the gap by 3% on average, while Abbe numbers were about a quarter too high, and absorption near the edge was often only half the measured."}, "notes": ["The onsets share the error of HSE06's gap. In our tests on 150 semiconductors to which it gave 1 to 4 eV, HSE06 missed the measured gap by 0.3 eV on average, and was up to about 1 eV too narrow in ionic ones.", "The remaining notes are on the crystal's structure and ground state.", "The gap in r²SCAN is typically 20 to 30% too narrow, by our tests."], "caution": "Some of these results are doubtful; see the notes after them.", "structure": {"origin_choice": 2, "cell": {"a": 4.117, "c": 11.626}, "sites": [["Ca", "2c", 0.25, 0.25, 0.1198], ["Ca", "2c", 0.25, 0.25, 0.6309], ["Se", "2c", 0.25, 0.25, 0.3731], ["S", "2c", 0.25, 0.25, 0.8774]], "relaxed_in": "r²SCAN", "starting_structure": "a calculated one from the Open Quantum Materials Database"}, "values": {"refractive_index_at_long_wavelengths": 2.19, "electronic_permittivity": 4.78, "refractive_index_at_589_nm": 2.28, "birefringence_at_long_wavelengths": 0.001, "birefringence_at_589_nm": 0.002, "abbe_number": 17, "onset_of_direct_absorption_at_1_per_μm_eV": 3.88, "onset_above_band_gap_eV": 0.77, "onset_of_direct_absorption_at_10_per_μm_eV": 4.16, "direct_absorption_at_589_nm_per_μm": 0, "efficiency_of_an_ideal_solar_cell_0.5_μm_thick_by_direct_absorption_percent": 0.5}, "ground_state": {"method": "r²SCAN", "program": "dft", "energy_above_hull_meV_per_atom": 11, "magnetic_order": "none"}, "notes_on_the_results": {"notes": ["Every transition is moved up by 0.53 eV, which makes the least direct gap 3.11 eV, as in HSE06. That is also its band gap.", "The transition across r²SCAN's least direct gap, at Γ, is forbidden or nearly so: its Kane energy 2|p|²/m is under 0.01 eV. The first transition at that point whose mean Kane energy is 1 eV or more lies 1.06 eV higher.", "Direct absorption that is under 1 per μm, but can still matter in a thick piece, begins at the least direct gap of 3.11 eV.", "Some polarisation reaches 1 per μm at 3.67 eV, and at 4.06 eV all of them do, a spread of 0.39 eV. By axis, it is first reached at 3.67 eV across c and 4.06 eV along c.", "Up to 10 eV, the mean ε₂, smoothed by 0.1 eV, has a peak of 7.5 at 6.9 eV.", "Sunlight (AM1.5G) offers 1.3 mA/cm² above the band gap of 3.11 eV, of which a film 500 nm thick on a mirror, with no reflection at its front, absorbs 0.2. With only the radiative loss of a perfect absorber with that gap, a film's efficiency would be 0.5%.", "Spin–orbit coupling, which is left out, narrows the least direct gap by 0.13 eV, and may move the onsets by as much."]}, "run_times": {"this_property": ["HSE06 single point with band energies (8 atoms, 50 k-points, bands at 2 k-points): 17 s on 16 vCPUs (AMD EPYC).", "r²SCAN single point with independent-particle optics, 2 runs (8 atoms, 100 k-points): 9 s (1 k-point for the optics, 37 empty bands) and 1.9 min (57 empty bands, k·p interpolation between the k-points) on 4 vCPUs (AMD EPYC).", "Together these used 13 vCPU-minutes."]}}